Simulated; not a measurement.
{"formula": "MgCuAs", "space_group": "P4/nmm", "property": "point defect", "of": {"defect": "Se on As's site"}, "method": {"name": "r²SCAN supercell at one k-point, searched from several starting structures in PBEsol, corrected for its size, and set against HSE06's band edges", "program": "VASP 6.6.1, with our DFT code for the band edges and the permittivity, and pydefect 0.10.1 for the correction"}, "notes": ["Aligned by the mean electrostatic potential, HSE06's valence-band top lies 0.32 eV below r²SCAN's, and its conduction-band bottom 0.18 eV below r²SCAN's, whose gap is 0.10 eV with the supercell's settings. Unless it is said below, a deep level stays put while those edges move, so its depth changes by that edge's shift.", "Only the nearest neighbours are listed, so longer bonds may be left out.", "The remaining notes are on the crystal's structure and ground state.", "A real form can lie above another if it is made at high pressure or temperature. DFT can also misrank two forms, as r²SCAN puts rutile above anatase, and hcp Co above bcc."], "caution": "Some of these results are doubtful; see the notes after them.", "values": {"host_band_gap_eV": 0.23, "stable_charges": [1, 0], "further_charges_may_be_stable": true, "transition_levels": [{"charges": "+1/0", "above_valence_band_eV": 0.22, "below_conduction_band_eV": 0.01, "kind": "shallow donor"}], "formation_energy_with_fermi_level_at_valence_band_top_eV": {"+1": 1.3, "0": 1.52}, "formation_energy_with_fermi_level_in_mid_gap_eV": 1.42, "growth_for_these_energies": {"favours_the_defect": "most", "chemical_potentials_from_elements_at_0_K_eV": {"Se": -1.66, "As": -0.06}, "in_equilibrium_with": ["the phases into which the crystal would decompose, in its place", "solid Mg₃As₂ from the Materials Project", "solid MgAs₄ from the Materials Project", "solid MgSe from the Materials Project"]}}, "structure": {"origin_choice": 2, "cell": {"a": 3.961, "c": 6.266}, "sites": [["Mg", "2c", 0.25, 0.25, 0.3209], ["Cu", "2a", 0.75, 0.25, 0], ["As", "2c", 0.25, 0.25, 0.7466]], "relaxed_in": "r²SCAN", "starting_structure": "a calculated one from the Materials Project"}, "ground_state": {"method": "r²SCAN", "program": "our DFT code", "energy_above_hull_meV_per_atom": 22, "magnetic_order": "none"}, "notes_on_the_results": {"notes": ["Charges from +1 to −1 were calculated, in a supercell of 48 atoms whose images lie 10.1 Å apart. There, at one mean-value k-point, away from Γ, VASP relaxed ten defect structures with PBEsol, and then, with r²SCAN, the best at each charge that the defect held. A relaxation stops, often at its first step in the second functional, once it is predicted to gain under 4 meV more in the first or 8 meV in the second, and that gain is counted. One that runs out of steps may have up to 50 meV left. The size correction (after Kumagai and Oba) uses a static permittivity of 22 to 26 by axis, from our DFT code's perturbation theory with r²SCAN. That functional gives this crystal a direct gap of only 0.12 eV, so the permittivity is a rough one, from a coarse k-mesh that avoids the points of high symmetry.", "The level (+1/0) is shallow: no deeper state of its electron was found by a search that began in PBEsol, and a hydrogen-like model with a calculated band mass of 0.5 free-electron masses binds it by roughly 0.011 eV.", "At a charge of +1, it has 4 Cu at 2.64 Å and 5 Mg at 2.71 to 2.89 Å, where As had 4 Cu at 2.54 Å and 5 Mg at 2.67 to 2.83 Å.", "These energies put the crystal 22 meV per atom above its competing phases of other formulas, which is within the functional's error, so it is taken as level with them, which narrows the chemical potentials' range or fixes them.", "At a charge of −1 the extra electrons spread widely from each of the search's usual starting structures that settled in PBEsol, whose conduction band lies too low. So four distorted starting structures were relaxed again at a k-point where that band lies 0.89 eV higher. None gave a settled structure with those electrons localised in the gap. A DX centre isn't ruled out.", "The remaining notes are on the crystal's structure and ground state.", "Another structure of this formula, in space group Pnma, lies 7 meV per atom below the crystal.", "In r²SCAN, a gap as narrow as this crystal's is often half the real one, or less."], "on_the_method": {"known_error": "Twenty donors' levels were 0.15 eV from measured ones on average, but the seven deeper than 0.1 eV were 0.4 off and the worst 1.4; formation energies were 0.5 eV off for Schottky and Frenkel pairs, nearly all in halides, and a like calculation of neutral oxygen vacancies was 0.8 eV off."}}, "run_times": {"this_property": ["Our DFT code, r²SCAN single point (6 atoms, 96 k-points): 6 s on 4 vCPUs (AMD EPYC).", "Our DFT code, HSE06 single point with band energies, 2 runs (6 atoms, 245 k-points, bands at 5 k-points): 74 s to 1.7 min each on 16 vCPUs (AMD EPYC).", "Our DFT code, r²SCAN single point with band energies (6 atoms, 216 k-points, bands at 4 k-points): 7 s on 4 vCPUs (AMD EPYC).", "Our DFT code, r²SCAN DFPT permittivity and Born charges with their ground state (6 atoms, 108 k-points): 3.4 min on 4 vCPUs (AMD EPYC).", "Our DFT code, r²SCAN DFPT Γ-point phonons with their ground state (6 atoms, 108 k-points): 4.2 min on 4 vCPUs (AMD EPYC).", "pydefect, finite-size charge corrections, 9 runs: 2 s each on 4 vCPUs (AMD EPYC), summing to 18 s.", "Its runs, timed or not, include those on the perfect crystal, and any on an element, but not those behind its hull of competing phases."]}}